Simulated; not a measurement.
{"formula": "CsLaP4O12", "space_group": "P2_1", "property": "relaxed structure and ground state", "method": {"name": "LDA", "program": "dft", "in_general": "The crystal is relaxed with density functional theory in a plane-wave PAW code, using LDA, the local density approximation, with spin. DFT starts from a learned potential's guess (PET-MAD or PET-OMat) where that lies near the starting structure, and from the starting structure too where the guess goes far. A few collinear magnetic orders are tried wherever a moment survives, and the relaxation keeps the starting symmetry unless such an order lowers it. All this is at 0 K, for perfectly ordered crystals, without zero-point energy, spin–orbit coupling, a Hubbard U or long-range dispersion forces.", "caveats": ["Its PAW files were made for PBE, and in tests two programs' LDA formation energies typically differed by 0.01 eV per atom, and by 0.02 in oxides."]}, "values": {"volume_Å3_per_atom": 15.78, "density_g_per_cm3": 3.44, "formation_energy_eV_per_atom": -2.781, "band_gap_eV": 5.39, "least_direct_gap_eV": 5.4, "magnetic_order": "none"}, "structure": {"cell": {"a": 7.155, "b": 9.208, "c": 8.728, "beta": 99.02}, "sites": [["Cs", "2a", 0.184, 0.005, 0.1855], ["La", "2a", 0.2963, 0.8393, 0.6967], ["P", "2a", 0.144, 0.4662, 0.5457], ["P", "2a", 0.1945, 0.4106, 0.2272], ["P", "2a", 0.4194, 0.6095, 0.0668], ["P", "2a", 0.4398, 0.2322, 0.6294], ["O", "2a", 0.0068, 0.8663, 0.8176], ["O", "2a", 0.0398, 0.8885, 0.4876], ["O", "2a", 0.151, 0.6036, 0.6346], ["O", "2a", 0.2241, 0.498, 0.3882], ["O", "2a", 0.2294, 0.5371, 0.11], ["O", "2a", 0.2932, 0.3596, 0.6428], ["O", "2a", 0.3467, 0.2994, 0.2357], ["O", "2a", 0.3448, 0.09, 0.5944], ["O", "2a", 0.363, 0.6795, 0.9149], ["O", "2a", 0.4186, 0.7856, 0.4647], ["O", "2a", 0.4212, 0.0038, 0.9119], ["O", "2a", 0.4573, 0.7364, 0.1929]], "relaxed_in": "LDA", "starting_structure": "a measured one from the Crystallography Open Database", "before_relaxation": {"space_group": "P2_1", "cell": {"a": 7.218, "b": 9.254, "c": 8.864, "beta": 99.38}, "sites": [["Cs", "2a", 0.174, 0, 0.1749], ["La", "2a", 0.2978, 0.8346, 0.6973], ["P", "2a", 0.1474, 0.459, 0.544], ["P", "2a", 0.1946, 0.411, 0.2282], ["P", "2a", 0.4168, 0.6121, 0.0731], ["P", "2a", 0.4393, 0.2267, 0.6251], ["O", "2a", 0.005, 0.8675, 0.8175], ["O", "2a", 0.0374, 0.8892, 0.489], ["O", "2a", 0.1624, 0.5924, 0.6349], ["O", "2a", 0.2231, 0.4913, 0.3886], ["O", "2a", 0.2305, 0.54, 0.117], ["O", "2a", 0.2875, 0.3465, 0.6333], ["O", "2a", 0.3433, 0.3007, 0.2329], ["O", "2a", 0.3521, 0.0841, 0.5941], ["O", "2a", 0.3567, 0.6851, 0.9257], ["O", "2a", 0.423, 0.7828, 0.4651], ["O", "2a", 0.4263, 0.0062, 0.9106], ["O", "2a", 0.4607, 0.7361, 0.1993]]}}, "measured": ["Measured at an unlisted temperature: a = 7.218 Å, b = 9.254 Å, c = 8.864 Å and β = 99.38° (Sun et al., Acta Crystallographica E, 2004; COD 2203259). The relaxed volume is 2.8% smaller. In the measured cell, the relaxed fractional coordinates put every atom within 0.14 Å of its measured place."], "notes_on_the_results": {"notes": ["Relaxed CsLaP₄O₁₂: space group P2_1, 36 atoms in the primitive cell, 15.78 Å³ per atom, 3.44 g/cm³", "Neighbours: Cs has 10 O at 2.96 to 3.66 Å [1 more O at 3.84 Å]. La has 8 O at 2.38 to 2.56 Å. P1, P2, P3 and P4 have 4 O at 1.47 to 1.61 Å. O1 has 1 P at 1.49 Å, 1 La at 2.48 Å and 2 Cs at 3.50 and 3.59 Å. O2, O3, O7 and O11 have 1 P at 1.48 to 1.49 Å, 1 La at 2.42 to 2.56 Å and 1 Cs at 2.96 to 3.20 Å. O4 and O6 have 2 P at 1.59 to 1.60 Å (130 to 144° apart). O5 has 2 P at 1.60 and 1.61 Å (132° apart) and 1 Cs at 3.62 Å. O8 and O10 have 1 P at 1.48 Å, 1 La at 2.38 to 2.52 Å and 1 Cs at 3.40 to 3.66 Å. O9 has 1 P at 1.47 Å and 1 La at 2.39 Å. O12 has 2 P at 1.60 and 1.61 Å (130° apart) and 1 Cs at 3.15 Å. The shortest Cs–P distance is 3.59 Å.", "Formation energy: −2.781 eV per atom, from bcc Cs (space group Im-3m), double hcp La (space group P6_3/mmc), black P (space group Cmce; measured enthalpies usually start from red P or else from white P, which lies higher) and O₂ molecules.", "Magnetism: no moments survive from a start with parallel spins.", "Band gap (LDA): 5.39 eV, indirect, from the zone-boundary point k = (0.5, 0, −0.5) to Γ. The least direct gap is 5.40 eV, at Γ. Here k is in the reciprocal axes of the conventional cell."]}, "run_times": {"this_calculation": ["The learned potential PET-MAD, first guess at the structure, which DFT may not use (36 atoms): 20 s on 4 vCPUs (AMD EPYC).", "LDA single point (36 atoms, 20 k-points, spin-polarised): 67 s on 4 vCPUs (AMD EPYC).", "LDA single point (36 atoms, 72 k-points): 16 s on 16 vCPUs (AMD EPYC).", "LDA relaxation (36 atoms, 20 k-points, 10 steps): 17 s on 16 vCPUs (AMD EPYC).", "LDA single point with band energies, 2 runs (36 atoms, 20 k-points): 17 s (bands at 20 k-points) and 27 s (bands at 68 k-points) on 16 vCPUs (AMD EPYC).", "Together these used 26 vCPU-minutes."]}}